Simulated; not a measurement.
{"formula": "BN", "space_group": "F-43m", "property": "the elastic constants, and the bulk, shear and Young's moduli", "method": {"name": "small strains, starting from the crystal as relaxed in RPBE", "program": "our DFT code", "run_in": "RPBE", "as_run": ["Our DFT code strained the relaxed crystal, in RPBE."], "in_general": "The cell is strained slightly along each independent direction, its atoms are relaxed, and the elastic constants are read from the stresses, in the ground state's own method and magnetic order. The moduli are Hill's means for a dense polycrystal at 0 K. They say how a perfect crystal gives at first, and nothing of when it yields or breaks. Our DFT code, VASP or ABINIT gives the forces and stresses, and our own scripts fit the constants to them. Outside our DFT code they also relax the atoms, and they correct VASP's stress for its cutoff."}, "notes": ["Our DFT code strained the relaxed crystal, in RPBE."], "values": {"bulk_modulus_in_GPa": 359, "shear_modulus_in_GPa": 371, "Young's_modulus_in_GPa": 828}, "structure": {"cell": {"a": 3.644}, "sites": [["B", "4a", 0, 0, 0], ["N", "4c", 0.25, 0.25, 0.25]], "relaxed_in": "RPBE", "starting_structure": "a measured one from the Crystallography Open Database"}, "notes_on_the_results": {"notes": ["Elastic constants in GPa (atoms relaxed under strains of about 1%): C₁₁ = 758, C₁₂ = 159, C₄₄ = 428.", "A polycrystal, by Hill's mean: bulk modulus 359 GPa, shear modulus 371 GPa, Young's modulus 828 GPa, Poisson's ratio 0.12."]}, "run_times": {"this_calculation": ["Our DFT code, RPBE relaxation in a fixed cell for the elastic constants, 2 runs (2 atoms, 11×11×11 k-mesh, 3 steps): 4 s each on 4 vCPUs (Intel Xeon)."]}}